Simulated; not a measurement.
{"formula": "Ca4AuBi", "space_group": "P2_1/m", "property": "electric field gradients and quadrupole couplings", "method": {"name": "r²SCAN", "program": "dft", "known_error": "These runs use's own PAW data, which differ from the ground state's."}, "notes": ["Spin–orbit coupling is left out, which can move the gradients at and beside Au and Bi. In our tests it moved some heavy elements' by next to nothing, and Bi's in Bi₂Se₃ by over half."], "caution": "Some of these results are doubtful; see the notes after them.", "values": {"sites": {"Ca1": {"Vzz_1e21_V_per_m2": 1.97, "asymmetry": 0.63, "isotope": "43Ca", "quadrupole_coupling_size_MHz": 1.95, "highest_NQR_line_MHz": 0.4}, "Ca2": {"Vzz_1e21_V_per_m2": -2.34, "asymmetry": 0.52, "isotope": "43Ca", "quadrupole_coupling_size_MHz": 2.31, "highest_NQR_line_MHz": 0.481}, "Ca3": {"Vzz_1e21_V_per_m2": 2.44, "asymmetry": 0.76, "isotope": "43Ca", "quadrupole_coupling_size_MHz": 2.41, "highest_NQR_line_MHz": 0.484}, "Au": {"Vzz_1e21_V_per_m2": -23.2, "asymmetry": 0.38, "isotope": "197Au", "quadrupole_coupling_size_MHz": 307, "highest_NQR_line_MHz": 157}, "Bi": {"Vzz_1e21_V_per_m2": -14.0, "asymmetry": 0.48, "Vzz_axis": "along c (towards a neighbouring Ca)", "isotope": "209Bi", "quadrupole_coupling_size_MHz": 143, "highest_NQR_line_MHz": 23.3}}}, "structure": {"cell": {"a": 5.722, "b": 7.286, "c": 8.977, "beta": 98.07}, "sites": [["Ca", "2e", 0.1469, 0.25, 0.0644], ["Ca", "2e", 0.7946, 0.25, 0.6329], ["Ca", "4f", 0.3371, 0.5088, 0.756], ["Au", "2e", 0.6394, 0.25, 0.9562], ["Bi", "2e", 0.2405, 0.25, 0.4309]], "relaxed_in": "r²SCAN", "starting_structure": "a calculated one from the Alexandria database"}, "ground_state": {"method": "r²SCAN", "program": "dft", "energy_above_hull_meV_per_atom": 89, "magnetic_order": "none"}, "notes_on_the_results": {"notes": ["The gradients are for atoms at rest. Vzz is the tensor's principal value of largest size. A coupling is the size of eQVzz/h, for the isotope's tabulated quadrupole moment Q (Stone, IAEA, INDC(NDS)-0833, 2021, and for Bi arXiv:2503.19488). A site's number counts its element's sites in the structure's order.", "By Löwdin's projections in the DFT code, Bi's p orbital along the axis of Vzz holds 1.42 electrons, and the two across it 1.40 each on average. These counts move charge from anions to cations, so they compare only between sites with like neighbours, and to about 0.03 electron. In our tests an imbalance of under 0.2 electron followed the gradient poorly.", "The gradient at Au is less sure than the known error says. Those of linear gold(I) were 11 to 38% too small, and those of square-planar gold(III) up to 1.9 mm/s off, most of all where the measured one is near zero.", "At Ca1, Ca2, Ca3 and Au, a coarser mesh of k-points may change the gradient by up to a quarter, or by 0.04 × 10²¹ V/m² where it is small.", "The remaining notes are on the crystal's structure and ground state.", "Started from a learned potential's guess instead, DFT relaxes the crystal into another form, with space group P2_1/m and 32.78 Å³ per atom, which is 15 meV per atom lower, and which the energy above the hull doesn't count."]}, "run_times": {"this_property": ["r²SCAN single point with electric field gradients (12 atoms, 528 k-points): 3.6 min on 4 vCPUs (Intel Xeon).", "r²SCAN single point with electric field gradients on a coarser k-mesh as a check (12 atoms, 270 k-points): 2.2 min on 4 vCPUs (Intel Xeon).", "r²SCAN single point (12 atoms, 270 k-points): 24 s on 16 vCPUs (Intel Xeon).", "Together these used 30 vCPU-minutes."]}}